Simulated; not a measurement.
{"formula": "La2Pt6Si", "space_group": "P-3m1", "property": "orbital make-up of the electronic states", "method": {"name": "r²SCAN, with Löwdin's projections of the states", "program": "our DFT code", "known_error": "In our tests on 61 crystals, our DFT code and VASP agreed within 0.05 eV on a centre and 1 point on a share nine times in ten, but another choice of orbitals often changes a share by 10 to 60% of itself, and typically moves a centre by 0.1 eV, or by 0.3 for an early metal's d and 0.7 for a metal's p."}, "notes": ["Our DFT code projects the states on free atoms' orbitals, made orthogonal by Löwdin's method, and our own script averages over energy, so counts and shares are approximate.", "A shell's centre is the mean energy of the middle 80% of its filled states, over all its element's atoms, and its marks are the means around their 10% and 90% points. Its count includes its share of the bonds, so a formally empty shell has one too.", "Energies are from the Fermi level, and states are counted down to −12 eV, or −17 for La 5d and Si 3p. A shell may have gaps between its marks, so its centre is a mean and needn't be a level. Weight in a distant band can pull a mark far out, and the centre too.", "Densities of states are of both spins, and are converged to about 5%, except beside narrow peaks and in dips. Those at the Fermi level are averaged over about 0.1 eV, so beside a steep edge they take in its tail.", "The rest of the states lies in shells that aren't named, such as most elements' outer s, or in no orbital, as between the atoms. Most metals' empty p shells aren't projected on, so their neighbours' counts and shares take in part of that weight.", "The d shell of La is wide enough to take in part of the neighbours' states, so its weight in the filled states and at the Fermi level can be too high.", "The f shell of La is empty in the free atom, so its count is mixed in from other states, and its weight in the filled states and at the Fermi level depends much on the projection.", "These states are calculated without spin–orbit coupling, which would split Pt 5d."], "structure": {"cell": {"a": 5.733, "c": 5.928}, "sites": [["La", "2d", "1/3", "2/3", 0.1714], ["Pt", "6i", 0.1695, 0.8305, 0.6981], ["Si", "1a", 0, 0, 0]], "relaxed_in": "r²SCAN", "starting_structure": "a calculated one from the Open Quantum Materials Database"}, "values": {"filled_shells": {"La 5d": {"electrons_per_atom": 2.1, "centre_eV": -3.54, "lower_mark_eV": -6.4, "upper_mark_eV": -1.0}, "La 4f": {"electrons_per_atom": 0.2, "centre_eV": -2.65, "lower_mark_eV": -5.0, "upper_mark_eV": -0.8}, "Pt 5d": {"electrons_per_atom": 9.0, "centre_eV": -3.38, "lower_mark_eV": -5.4, "upper_mark_eV": -1.5}, "Si 3p": {"electrons_per_atom": 2.7, "centre_eV": -4.88, "lower_mark_eV": -7.1, "upper_mark_eV": -1.1}}, "states_at_the_fermi_level_per_eV_per_atom": 0.36, "mean_states_per_eV_per_atom_in_ranges_from_the_fermi_level": {"−1.5 to 0 eV": 0.51, "−0.3 to 0 eV": 0.39, "0 to 0.3 eV": 0.24, "0 to 1.5 eV": 0.41}, "shares_at_the_fermi_level_percent": {"Pt 5d": 35, "La 5d": 17, "Si 3p": 13, "La 4f": 3, "the rest": 33}, "states_at_the_fermi_level_per_eV_per_atom_of_its_element": {"La 5d": 0.27, "La 4f": 0.048, "Pt 5d": 0.19, "Si 3p": 0.4}}, "ground_state": {"method": "r²SCAN", "program": "our DFT code", "energy_above_hull_meV_per_atom": 42, "magnetic_order": "none"}, "notes_on_the_results": {"notes": ["Within 1.5 eV of the Fermi level the density of states, per eV and atom and averaged over about 0.1 eV, is highest (1.02) at the lower end of that range. Within 1.5 eV of the Fermi level it is lowest (0.21) at +0.20 eV."]}, "run_times": {"this_property": ["Our DFT code, r²SCAN single point with density of states (9 atoms, 294 k-points, 1,859-point k-mesh for the density of states): 20 s on 16 vCPUs (AMD EPYC)."]}}